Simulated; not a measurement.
{"formula": "Zn3BeSe4", "space_group": "P-43m", "property": "point defect", "of": {"defect": "Se on Zn's site"}, "method": {"name": "HSE06 supercell at one k-point, with the atoms held where r²SCAN left them after a search in PBEsol, and corrected for its size", "program": "VASP 6.6.1, with our DFT code for the band gap and the permittivities, and pydefect 0.10.1 for the correction"}, "notes": ["VASP then ran HSE06 on six of the defect's structures and on the perfect cell, with the atoms held. Those are the states that were stable in r²SCAN or might become so, and the hybrid hasn't tested any other charge. The valence-band top is the perfect cell's highest level, moved by r²SCAN's step from its k-point to the true top, and the gap of 3.0 eV is HSE06's by our DFT code.", "Only the nearest neighbours are listed, so longer bonds may be left out.", "The remaining notes are on the crystal's structure and ground state.", "The gap in r²SCAN is typically 20 to 30% too narrow, by our tests."], "caution": "Some of these results are doubtful; see the notes after them.", "structure": {"cell": {"a": 5.54}, "sites": [["Zn", "3c", 0, 0.5, 0.5], ["Be", "1a", 0, 0, 0], ["Se", "4e", 0.2367, 0.2367, 0.2367]], "relaxed_in": "r²SCAN", "starting_structure": "a calculated one, made by putting other elements into a structure from the Materials Project or the Crystallography Open Database and relaxing it with the learned potential PET-OMat"}, "values": {"host_band_gap_eV": 2.99, "stable_charges": [2, 1, 0, -2], "further_charges_may_be_stable": true, "transition_levels": [{"charges": "+2/+1", "above_valence_band_eV": 0.23, "below_conduction_band_eV": 2.76}, {"charges": "+1/0", "above_valence_band_eV": 0.64, "below_conduction_band_eV": 2.35}, {"charges": "0/-2", "above_valence_band_eV": 1.94, "below_conduction_band_eV": 1.05}]}, "ground_state": {"method": "r²SCAN", "program": "our DFT code", "energy_above_hull_meV_per_atom": 17, "magnetic_order": "none"}, "notes_on_the_results": {"notes": ["Charges from +4 to −4 were calculated, in a supercell of 48 atoms whose images lie 9.6 Å apart. There, at one mean-value k-point, away from Γ, VASP relaxed 32 defect structures with PBEsol, and then, with r²SCAN, the best at each charge that the defect held. A relaxation stops, often at its first step in the second functional, once it is predicted to gain under 4 meV more in the first or 8 meV in the second, and that gain is counted. One that runs out of steps may have up to 50 meV left. The size correction (after Kumagai and Oba) uses a static permittivity of 9.0.", "As the Fermi level rises through the gap, the defect's charge goes from +2 to +1, then 0, then −2. (+2/+1) lies 0.23 eV above the valence-band top and 2.76 eV below the conduction-band bottom. (+1/0) lies 0.64 eV above the valence-band top and 2.35 eV below the conduction-band bottom. (0/−2) lies 1.94 eV above the valence-band top and 1.05 eV below the conduction-band bottom. It takes more than one electron at once, but there the charge −1 lies 0.09 eV higher, so near that a negative U isn't shown.", "Counting from the valence-band top, the study from r²SCAN's energies, in the same gap, has (+2/+1) at 0.25 eV; (+1/0) at 0.69 eV; (0/−2) at 1.89 eV.", "At a charge of +2, it has 4 Se at 2.58 to 2.61 Å, where Zn had 4 Se at 2.44 Å. At a charge of +1, with one unpaired electron and 82% of the atoms' spin on two Se, it has 4 Se at 2.49 to 2.99 Å, where Zn had 4 Se at 2.44 Å, and lies 0.5 Å off the site. At a charge of 0, it has 3 Se at 2.45 to 2.61 Å, where Zn had 4 Se at 2.44 Å (of which 1 Se is now 3.28 Å away), and lies 0.8 Å off the site. At a charge of −2, it has 2 Se at 2.41 to 2.93 Å and 2 Zn at 2.50 to 2.56 Å, where Zn had 4 Se at 2.44 Å (of which 2 Se are now 3.43 Å away), and lies 1.6 Å off the site, and one Se atom has moved 1.2 Å away from the defect's site.", "At a charge of −2 at least one starting structure didn't settle, or rearranged the whole cell, and is left out. That near the valence-band top, and at so high a charge, (+2/+1) may not lie in the gap at all, given the error of the correction for the cell's size.", "HSE06 often makes so wide a gap too narrow, by a few tenths of an eV or, in the widest, by over 2 eV, so levels may lie further from one edge or both than is given, and one just inside the true gap may be missed."], "on_the_method": {"known_error": "This sort of defect wasn't checked systematically, but donors' levels deeper than 0.1 eV were 0.3 eV from measured ones on average, and anion vacancies' 0.5 eV."}}, "run_times": {"this_property": ["Our DFT code, r²SCAN single point (8 atoms, 54 k-points): 6 s on 4 vCPUs (AMD EPYC).", "Our DFT code, HSE06 single point (8 atoms, 54 k-points): 13 s on 16 vCPUs (AMD EPYC).", "Our DFT code, r²SCAN single point with band energies (8 atoms, 108 k-points, bands at 4 k-points): 8 s on 4 vCPUs (AMD EPYC).", "Our DFT code, r²SCAN DFPT Γ-point phonons, permittivity and Born charges with their ground state (8 atoms, 5×5×5 k-mesh, further k-points of its own for the field's response): 22 s on 16 vCPUs (AMD EPYC).", "pydefect, finite-size charge corrections, 39 runs: 2 to 4 s each on 4 vCPUs (AMD EPYC), summing to 2.1 min.", "Its runs, timed or not, include those on the perfect crystal, and the semilocal search for the defect's structures."]}}